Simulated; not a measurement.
{"formula": "RbCaF3", "space_group": "Pm-3m", "property": "the elastic constants, and the bulk, shear and Young's moduli", "method": {"name": "small strains, starting from the crystal as relaxed in PBE+D3", "program": "our DFT code", "run_in": "PBE+D3", "as_run": ["Our DFT code strained the relaxed crystal, in PBE+D3."], "in_general": "The cell is strained slightly along each independent direction, its atoms are relaxed, and the elastic constants are read from the stresses, in the ground state's own method and magnetic order. The moduli are Hill's means for a dense polycrystal at 0 K. They say how a perfect crystal gives at first, and nothing of when it yields or breaks. Our DFT code, VASP or ABINIT gives the forces and stresses, and our own scripts fit the constants to them. Outside our DFT code they also relax the atoms, and they correct VASP's stress for its cutoff."}, "notes": ["Our DFT code strained the relaxed crystal, in PBE+D3."], "structure": {"cell": {"a": 4.477}, "sites": [["Rb", "1a", 0, 0, 0], ["Ca", "1b", 0.5, 0.5, 0.5], ["F", "3c", 0, 0.5, 0.5]], "relaxed_in": "PBE+D3", "starting_structure": "a measured one from the Crystallography Open Database"}, "values": {"bulk_modulus_in_GPa": 50, "shear_modulus_in_GPa": 28, "Young's_modulus_in_GPa": 70}, "notes_on_the_results": {"notes": ["Elastic constants in GPa (atoms relaxed under strains of about 1%): C₁₁ = 108, C₁₂ = 21.1, C₄₄ = 20.1.", "A polycrystal, by Hill's mean: bulk modulus 50.2 GPa, shear modulus 27.6 GPa, Young's modulus 70.0 GPa, Poisson's ratio 0.27."]}, "run_times": {"this_calculation": ["Our DFT code, PBE+D3 relaxation in a fixed cell for the elastic constants, 2 runs (5 atoms, 256 k-points, 1 step): 5 to 6 s each on 4 vCPUs (Intel Xeon)."]}}